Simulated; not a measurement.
{"series": "Capture at the (0/-1) level of Cl_C in 4H-SiC, alone and with a neighbouring defect", "what_changes": "the neighbour", "about": "These values are gathered from the members' own records, and the series may have further members that aren't given here. A pair of members is compared in the methods that have both. The methods disagree on it if two put it in opposite orders, each by more than any stated margin, and it's otherwise too close to tell if one is within that margin. Signs are counted likewise. A percentage is null where the mean size is within the margin. Agreement between methods doesn't show that they're right.", "quantities": [{"quantity": "the level above the valence band, in eV", "methods_and_checks": ["DFT, in supercells of 120 to 224 sites, with the screened hybrid HSE06, r²SCAN with 1/ε∞ of exact exchange (DD-r²SCAN), the middle-range hybrid HISS and plain r²SCAN. Each has its own band edges and its own curves, along the line between the two charges' minima. A small v is a vacancy. HSE06's levels passed their lab check, missing 55 measured ones, mostly in Si, Ge and GaN, by 0.13 eV on average (10% of the gap), while HISS's and r²SCAN's failed it. HSE06's differences within a host missed by 0.14 eV, nearly their own mean size, its only three in oxides were about 0.4 eV too shallow, and no gate oxide or silicon nitride was checked."], "members": [{"member": "Cl_C", "note": "It lies on the hexagonal site of C.", "HSE06": 2.81, "DD-r²SCAN": 2.99, "HISS": 3.21, "r²SCAN": 2.41}, {"member": "Cl_C–v_C", "note": "It lies on the hexagonal site of C and the hexagonal site of C. Its own record has further notes.", "HSE06": 2.82, "DD-r²SCAN": 3.01, "HISS": 3.23, "r²SCAN": 2.41}, {"member": "Cl_C–v_Si", "note": "It lies on the hexagonal site of C and the quasi-cubic site of Si. Its own record has further notes.", "HSE06": 1.91, "DD-r²SCAN": 2.1, "HISS": 2.3, "r²SCAN": 1.57}, {"member": "Cl_C–H_i", "note": "It lies on the hexagonal site of C. Its own record has further notes.", "HSE06": 3.02, "DD-r²SCAN": 3.09, "HISS": 3.38, "r²SCAN": 2.53}, {"member": "Be_Si–Cl_C", "note": "It lies on the hexagonal site of C and the quasi-cubic site of Si. Its own record has further notes.", "HSE06": 2.85, "DD-r²SCAN": 3.03, "HISS": 3.26, "r²SCAN": 2.43}, {"member": "B_C–Cl_C", "note": "It lies on the hexagonal site of C and the quasi-cubic site of C. Its own record has further notes.", "HSE06": 2.87, "DD-r²SCAN": 2.94, "HISS": 3.26, "r²SCAN": 2.39}, {"member": "B_Si–Cl_C", "note": "It lies on the hexagonal site of C and the quasi-cubic site of Si. Its own record has further notes.", "HSE06": 3.06, "DD-r²SCAN": 3.14, "HISS": 3.44, "r²SCAN": 2.57}, {"member": "C_Si–Cl_C", "note": "It lies on the hexagonal site of C and the quasi-cubic site of Si. Its own record has further notes. The search for starts, in HSE06 or r²SCAN, met a state well under its own lowest C_Si–Cl_C(-1), at this charge or another, in which the host had rearranged further or another defect had formed. That state wasn't taken as a start.", "HSE06": 2.91, "DD-r²SCAN": 3.09, "HISS": 3.32}, {"member": "Cl_C–C_i", "note": "It lies on the hexagonal site of C. Its own record has further notes. In Cl_C–C_i(0), Cl has left its site. In Cl_C–C_i(-1), Cl has left its site.", "HSE06": 2.91, "DD-r²SCAN": 3.1, "HISS": 3.35, "r²SCAN": 2.47}, {"member": "Cl_C–N_C", "note": "It lies on the hexagonal site of C and the hexagonal site of C. Its own record has further notes.", "HSE06": 3.06, "DD-r²SCAN": 3.15, "HISS": 3.45, "r²SCAN": 2.57}, {"member": "Cl_C–O_i", "note": "It lies on the quasi-cubic site of C. It's outside the gap in r²SCAN.", "HSE06": 3.05, "DD-r²SCAN": 3.25, "r²SCAN": 2.63}, {"member": "Cl_C–F_i", "note": "It lies on the hexagonal site of C. Its own record has further notes.", "HSE06": 2.93, "DD-r²SCAN": 3.0, "HISS": 3.28, "r²SCAN": 2.45}, {"member": "Cl_C–Mg_Si", "note": "It lies on the hexagonal site of C and the quasi-cubic site of Si. Its own record has further notes.", "HSE06": 2.8, "DD-r²SCAN": 2.98, "HISS": 3.21, "r²SCAN": 2.39}, {"member": "Al_Si–Cl_C", "note": "It lies on the hexagonal site of C and the quasi-cubic site of Si. Its own record has further notes.", "HSE06": 2.89, "DD-r²SCAN": 2.96, "HISS": 3.25, "r²SCAN": 2.4}, {"member": "Cl_C–Si_C", "note": "It lies on the hexagonal site of C and the quasi-cubic site of C. Its own record has further notes.", "HSE06": 2.8, "DD-r²SCAN": 2.98, "HISS": 3.21, "r²SCAN": 2.38}, {"member": "Cl_C–P_C", "note": "It lies on the hexagonal site of C and the quasi-cubic site of C. Its own record has further notes. It's outside the gap in r²SCAN.", "HSE06": 3.1, "DD-r²SCAN": 3.18, "HISS": 3.48, "r²SCAN": 2.61}, {"member": "Cl_C–Ti_Si", "note": "It lies on the quasi-cubic site of C and the quasi-cubic site of Si. Its own record has further notes.", "HSE06": 2.97, "DD-r²SCAN": 3.09, "HISS": 3.29, "r²SCAN": 2.53}, {"member": "Cl_C–V_Si", "note": "It lies on the hexagonal site of C and the hexagonal site of Si. Its own record has further notes.", "HSE06": 2.79, "DD-r²SCAN": 2.96, "HISS": 3.19, "r²SCAN": 2.38}, {"member": "Cl_C–Ga_Si", "note": "It lies on the hexagonal site of C and the hexagonal site of Si. Its own record has further notes.", "HSE06": 3.0, "DD-r²SCAN": 3.07, "HISS": 3.35, "r²SCAN": 2.52}, {"member": "As_Si–Cl_C", "note": "It lies on the hexagonal site of C and the hexagonal site of Si. Its own record has further notes. It's outside the gap in r²SCAN.", "HSE06": 3.11, "DD-r²SCAN": 3.19, "HISS": 3.49, "r²SCAN": 2.62}]}, {"quantity": "the mean of the two charges' relaxation energies, in eV", "methods_and_checks": ["DFT, in supercells of 120 to 224 sites, with the screened hybrid HSE06, r²SCAN with 1/ε∞ of exact exchange (DD-r²SCAN), the middle-range hybrid HISS and plain r²SCAN. Each has its own band edges and its own curves, along the line between the two charges' minima. A small v is a vacancy. These missed their lab check: 20 in HSE06, mostly in GaN, were too large by 0.17 eV on average (53% of their mean), as an offset and not a factor, though changes within a host were good to 28%."], "members": [{"member": "Cl_C", "note": "It lies on the hexagonal site of C.", "HSE06": 0.5, "DD-r²SCAN": 0.54, "r²SCAN": 0.46}, {"member": "Cl_C–v_C", "note": "It lies on the hexagonal site of C and the hexagonal site of C. Its own record has further notes.", "HSE06": 0.48, "DD-r²SCAN": 0.52, "HISS": 0.57, "r²SCAN": 0.44}, {"member": "Cl_C–v_Si", "note": "It lies on the hexagonal site of C and the quasi-cubic site of Si. Its own record has further notes.", "HSE06": 0.38, "DD-r²SCAN": 0.41, "HISS": 0.47, "r²SCAN": 0.31}, {"member": "Cl_C–H_i", "note": "It lies on the hexagonal site of C. Its own record has further notes.", "HSE06": 0.54, "DD-r²SCAN": 0.64, "HISS": 0.68, "r²SCAN": 0.51}, {"member": "Be_Si–Cl_C", "note": "It lies on the hexagonal site of C and the quasi-cubic site of Si. Its own record has further notes.", "HSE06": 0.47, "DD-r²SCAN": 0.52, "HISS": 0.56, "r²SCAN": 0.44}, {"member": "B_C–Cl_C", "note": "It lies on the hexagonal site of C and the quasi-cubic site of C. Its own record has further notes.", "HSE06": 0.63, "DD-r²SCAN": 0.72, "HISS": 0.75, "r²SCAN": 0.61}, {"member": "B_Si–Cl_C", "note": "It lies on the hexagonal site of C and the quasi-cubic site of Si. Its own record has further notes. HSE06's, HISS's and r²SCAN's rest on an extended curve.", "HSE06": 0.61, "DD-r²SCAN": 0.7, "HISS": 0.74, "r²SCAN": 0.61}, {"member": "C_Si–Cl_C", "note": "It lies on the hexagonal site of C and the quasi-cubic site of Si. Its own record has further notes.", "HSE06": 0.49, "DD-r²SCAN": 0.53, "r²SCAN": 0.46}, {"member": "Cl_C–C_i", "note": "It lies on the hexagonal site of C. Its own record has further notes. In Cl_C–C_i(0), Cl has left its site. In Cl_C–C_i(-1), Cl has left its site.", "HSE06": 0.4, "DD-r²SCAN": 0.44, "HISS": 0.49, "r²SCAN": 0.37}, {"member": "Cl_C–N_C", "note": "It lies on the hexagonal site of C and the hexagonal site of C. Its own record has further notes. HSE06's and r²SCAN's rest on an extended curve.", "HSE06": 0.6, "DD-r²SCAN": 0.69, "HISS": 0.71, "r²SCAN": 0.6}, {"member": "Cl_C–O_i", "note": "It lies on the quasi-cubic site of C.", "HSE06": 0.37, "DD-r²SCAN": 0.42, "r²SCAN": 0.33}, {"member": "Cl_C–F_i", "note": "It lies on the hexagonal site of C. Its own record has further notes.", "HSE06": 0.48, "HISS": 0.63}, {"member": "Cl_C–Mg_Si", "note": "It lies on the hexagonal site of C and the quasi-cubic site of Si. Its own record has further notes.", "HSE06": 0.47, "DD-r²SCAN": 0.51, "HISS": 0.56}, {"member": "Al_Si–Cl_C", "note": "It lies on the hexagonal site of C and the quasi-cubic site of Si. Its own record has further notes.", "HSE06": 0.62, "DD-r²SCAN": 0.71, "HISS": 0.74, "r²SCAN": 0.6}, {"member": "Cl_C–Si_C", "note": "It lies on the hexagonal site of C and the quasi-cubic site of C. Its own record has further notes.", "HSE06": 0.41, "DD-r²SCAN": 0.47, "HISS": 0.51, "r²SCAN": 0.38}, {"member": "Cl_C–P_C", "note": "It lies on the hexagonal site of C and the quasi-cubic site of C. Its own record has further notes. HSE06's, HISS's and r²SCAN's rest on an extended curve.", "HSE06": 0.52, "DD-r²SCAN": 0.61, "HISS": 0.67, "r²SCAN": 0.5}, {"member": "Cl_C–Ti_Si", "note": "It lies on the quasi-cubic site of C and the quasi-cubic site of Si. Its own record has further notes.", "HSE06": 0.33, "HISS": 0.39, "r²SCAN": 0.27}, {"member": "Cl_C–V_Si", "note": "It lies on the hexagonal site of C and the hexagonal site of Si. Its own record has further notes.", "HSE06": 0.4, "DD-r²SCAN": 0.46, "HISS": 0.51, "r²SCAN": 0.36}, {"member": "Cl_C–Ga_Si", "note": "It lies on the hexagonal site of C and the hexagonal site of Si. Its own record has further notes.", "HSE06": 0.53, "DD-r²SCAN": 0.63, "HISS": 0.67, "r²SCAN": 0.5}, {"member": "As_Si–Cl_C", "note": "It lies on the hexagonal site of C and the hexagonal site of Si. Its own record has further notes.", "HSE06": 0.52, "DD-r²SCAN": 0.63, "HISS": 0.66, "r²SCAN": 0.49}]}, {"quantity": "the classical barrier to capturing an electron, in eV, where the level is in the gap and the curves give one under 2.5", "methods_and_checks": ["DFT, in supercells of 120 to 224 sites, with the screened hybrid HSE06, r²SCAN with 1/ε∞ of exact exchange (DD-r²SCAN), the middle-range hybrid HISS and plain r²SCAN. Each has its own band edges and its own curves, along the line between the two charges' minima. A small v is a vacancy. These missed their lab check: half of 16 in HSE06 were 0.12 to 2.3 eV where the measured activation energy is under 0.09, so a high one doesn't show that the real capture is slow."], "members": [{"member": "Cl_C", "note": "It lies on the hexagonal site of C.", "HSE06": 0.01, "DD-r²SCAN": 0.0, "HISS": 0.0, "r²SCAN": 0.04}, {"member": "Cl_C–v_C", "note": "It lies on the hexagonal site of C and the hexagonal site of C. Its own record has further notes.", "HSE06": 0.01, "DD-r²SCAN": 0.0, "HISS": 0.0, "r²SCAN": 0.03}, {"member": "Cl_C–v_Si", "note": "It lies on the hexagonal site of C and the quasi-cubic site of Si. Its own record has further notes."}, {"member": "Cl_C–H_i", "note": "It lies on the hexagonal site of C. Its own record has further notes. DD-r²SCAN's rests on an extended curve.", "HSE06": 0.09, "DD-r²SCAN": 0.02, "HISS": 0.06}, {"member": "Be_Si–Cl_C", "note": "It lies on the hexagonal site of C and the quasi-cubic site of Si. Its own record has further notes.", "HSE06": 0.01, "DD-r²SCAN": 0.0, "HISS": 0.0, "r²SCAN": 0.03}, {"member": "B_C–Cl_C", "note": "It lies on the hexagonal site of C and the quasi-cubic site of C. Its own record has further notes.", "HSE06": 0.05, "DD-r²SCAN": 0.0, "HISS": 0.03, "r²SCAN": 0.07}, {"member": "B_Si–Cl_C", "note": "It lies on the hexagonal site of C and the quasi-cubic site of Si. Its own record has further notes.", "DD-r²SCAN": 0.03, "HISS": 0.08}, {"member": "C_Si–Cl_C", "note": "It lies on the hexagonal site of C and the quasi-cubic site of Si. Its own record has further notes.", "HSE06": 0.03, "DD-r²SCAN": 0.0, "HISS": 0.01, "r²SCAN": 0.07}, {"member": "Cl_C–C_i", "note": "It lies on the hexagonal site of C. Its own record has further notes. In Cl_C–C_i(0), Cl has left its site. In Cl_C–C_i(-1), Cl has left its site.", "HSE06": 0.01, "DD-r²SCAN": 0.0, "HISS": 0.01, "r²SCAN": 0.04}, {"member": "Cl_C–N_C", "note": "It lies on the hexagonal site of C and the hexagonal site of C. Its own record has further notes.", "DD-r²SCAN": 0.03, "HISS": 0.08}, {"member": "Cl_C–O_i", "note": "It lies on the quasi-cubic site of C.", "HSE06": 0.05, "DD-r²SCAN": 0.01}, {"member": "Cl_C–F_i", "note": "It lies on the hexagonal site of C. Its own record has further notes. DD-r²SCAN's rests on an extended curve.", "HSE06": 0.05, "DD-r²SCAN": 0.0, "HISS": 0.02, "r²SCAN": 0.06}, {"member": "Cl_C–Mg_Si", "note": "It lies on the hexagonal site of C and the quasi-cubic site of Si. Its own record has further notes.", "HSE06": 0.0, "DD-r²SCAN": 0.0, "HISS": 0.0, "r²SCAN": 0.02}, {"member": "Al_Si–Cl_C", "note": "It lies on the hexagonal site of C and the quasi-cubic site of Si. Its own record has further notes.", "HSE06": 0.05, "DD-r²SCAN": 0.01, "HISS": 0.03, "r²SCAN": 0.07}, {"member": "Cl_C–Si_C", "note": "It lies on the hexagonal site of C and the quasi-cubic site of C. Its own record has further notes.", "HSE06": 0.0, "DD-r²SCAN": 0.02, "HISS": 0.0, "r²SCAN": 0.01}, {"member": "Cl_C–P_C", "note": "It lies on the hexagonal site of C and the quasi-cubic site of C. Its own record has further notes. DD-r²SCAN's rests on an extended curve.", "DD-r²SCAN": 0.03, "HISS": 0.08}, {"member": "Cl_C–Ti_Si", "note": "It lies on the quasi-cubic site of C and the quasi-cubic site of Si. Its own record has further notes. DD-r²SCAN's rests on an extended curve.", "HSE06": 0.02, "DD-r²SCAN": 0.01, "HISS": 0.0, "r²SCAN": 0.03}, {"member": "Cl_C–V_Si", "note": "It lies on the hexagonal site of C and the hexagonal site of Si. Its own record has further notes. DD-r²SCAN's and HISS's rest on an extended curve.", "HSE06": 0.0, "DD-r²SCAN": 0.03, "HISS": 0.01, "r²SCAN": 0.01}, {"member": "Cl_C–Ga_Si", "note": "It lies on the hexagonal site of C and the hexagonal site of Si. Its own record has further notes. DD-r²SCAN's rests on an extended curve.", "HSE06": 0.08, "DD-r²SCAN": 0.02, "HISS": 0.05}, {"member": "As_Si–Cl_C", "note": "It lies on the hexagonal site of C and the hexagonal site of Si. Its own record has further notes. DD-r²SCAN's rests on an extended curve.", "DD-r²SCAN": 0.04, "HISS": 0.09}]}, {"quantity": "the classical barrier to capturing a hole, in eV, where the level is in the gap and the curves give one under 2.5", "methods_and_checks": ["DFT, in supercells of 120 to 224 sites, with the screened hybrid HSE06, r²SCAN with 1/ε∞ of exact exchange (DD-r²SCAN), the middle-range hybrid HISS and plain r²SCAN. Each has its own band edges and its own curves, along the line between the two charges' minima. A small v is a vacancy. These missed their lab check: half of 16 in HSE06 were 0.12 to 2.3 eV where the measured activation energy is under 0.09, so a high one doesn't show that the real capture is slow."], "members": [{"member": "Cl_C", "note": "It lies on the hexagonal site of C. HSE06's is over 2.5. r²SCAN's rests on an extended curve."}, {"member": "Cl_C–v_C", "note": "It lies on the hexagonal site of C and the hexagonal site of C. Its own record has further notes. HSE06's is over 2.5. r²SCAN's rests on an extended curve."}, {"member": "Cl_C–v_Si", "note": "It lies on the hexagonal site of C and the quasi-cubic site of Si. Its own record has further notes. HSE06's is 1.7 to over 2.5, by where the extension begins. DD-r²SCAN's, HISS's and r²SCAN's rest on an extended curve. In HSE06 the range of the hole's barrier includes an extension from a point at which two orbitals seem to mix, which tends to be too high."}, {"member": "Cl_C–H_i", "note": "It lies on the hexagonal site of C. Its own record has further notes. HSE06's is over 2.5."}, {"member": "Be_Si–Cl_C", "note": "It lies on the hexagonal site of C and the quasi-cubic site of Si. Its own record has further notes. HSE06's is over 2.5. r²SCAN's rests on an extended curve."}, {"member": "B_C–Cl_C", "note": "It lies on the hexagonal site of C and the quasi-cubic site of C. Its own record has further notes. HSE06's is over 0.6."}, {"member": "B_Si–Cl_C", "note": "It lies on the hexagonal site of C and the quasi-cubic site of Si. Its own record has further notes. HSE06's is over 0.6."}, {"member": "C_Si–Cl_C", "note": "It lies on the hexagonal site of C and the quasi-cubic site of Si. Its own record has further notes. HSE06's is over 2.5. r²SCAN's rests on an extended curve."}, {"member": "Cl_C–C_i", "note": "It lies on the hexagonal site of C. Its own record has further notes. In Cl_C–C_i(0), Cl has left its site. In Cl_C–C_i(-1), Cl has left its site. HSE06's is over 2.5."}, {"member": "Cl_C–N_C", "note": "It lies on the hexagonal site of C and the hexagonal site of C. Its own record has further notes. HSE06's is over 0.6."}, {"member": "Cl_C–O_i", "note": "It lies on the quasi-cubic site of C. HSE06's is over 2.5."}, {"member": "Cl_C–F_i", "note": "It lies on the hexagonal site of C. Its own record has further notes. HSE06's is over 2.5."}, {"member": "Cl_C–Mg_Si", "note": "It lies on the hexagonal site of C and the quasi-cubic site of Si. Its own record has further notes. HSE06's is over 2.5. r²SCAN's rests on an extended curve."}, {"member": "Al_Si–Cl_C", "note": "It lies on the hexagonal site of C and the quasi-cubic site of Si. Its own record has further notes. HSE06's is not found, as the level stops moving."}, {"member": "Cl_C–Si_C", "note": "It lies on the hexagonal site of C and the quasi-cubic site of C. Its own record has further notes. HSE06's is over 2.5. r²SCAN's rests on an extended curve."}, {"member": "Cl_C–P_C", "note": "It lies on the hexagonal site of C and the quasi-cubic site of C. Its own record has further notes. HSE06's is over 2.5."}, {"member": "Cl_C–Ti_Si", "note": "It lies on the quasi-cubic site of C and the quasi-cubic site of Si. Its own record has further notes. HSE06's is over 2.5."}, {"member": "Cl_C–V_Si", "note": "It lies on the hexagonal site of C and the hexagonal site of Si. Its own record has further notes. HSE06's is over 2.5."}, {"member": "Cl_C–Ga_Si", "note": "It lies on the hexagonal site of C and the hexagonal site of Si. Its own record has further notes. HSE06's is over 2.5."}, {"member": "As_Si–Cl_C", "note": "It lies on the hexagonal site of C and the hexagonal site of Si. Its own record has further notes. HSE06's is over 2.5."}]}]}